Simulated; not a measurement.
{"formula": "CsNa2BS3", "space_group": "Pmmn", "property": "refractive index and optical absorption", "method": {"name": "r²SCAN+rVV10 by independent particles, moved to HSE06's gap, without excitons, local fields, phonons or spin–orbit coupling", "program": "dft", "known_error": "In our tests on 54 crystals with direct gaps over 1.2 eV, it missed the refractive index measured below the gap by 3% on average, while Abbe numbers were about a quarter too high, and absorption near the edge was often only half the measured."}, "notes": ["Local fields, which are strong in a molecule or a molecular ion, would lower the index most along its bonds, and can halve the birefringence.", "The onsets share the error of HSE06's gap. In our tests on 150 semiconductors to which it gave 1 to 4 eV, HSE06 missed the measured gap by 0.3 eV on average, and was up to about 1 eV too narrow in ionic ones.", "Coordinates of k are in the reciprocal axes of the conventional cell.", "The remaining notes are on the crystal's structure and ground state.", "The gap in r²SCAN+rVV10 is typically 20 to 30% too narrow, by our tests."], "structure": {"origin_choice": 2, "cell": {"a": 7.005, "b": 7.283, "c": 6.72}, "sites": [["Cs", "2a", 0.25, 0.25, 0.1111], ["Na", "4e", 0.25, 0.5265, 0.6278], ["B", "2b", 0.25, 0.75, 0.2258], ["S", "2b", 0.25, 0.75, 0.9564], ["S", "4f", 0.5259, 0.25, 0.6324]], "relaxed_in": "r²SCAN+rVV10", "starting_structure": "a calculated one, made by putting other elements into a structure from the Materials Project or the Crystallography Open Database and relaxing it with the learned potential PET-OMat"}, "values": {"refractive_index_at_long_wavelengths": 1.91, "electronic_permittivity": 3.65, "refractive_index_at_589_nm": 1.97, "refractive_index_at_589_nm_by_polarisation": {"along a": 2.03, "along b": 1.83, "along c": 2.05}, "birefringence_at_long_wavelengths": 0.189, "birefringence_at_589_nm": 0.221, "abbe_number": 21, "onset_of_direct_absorption_at_1_per_μm_eV": 4.28, "onset_above_band_gap_eV": 0.81, "onset_of_direct_absorption_at_10_per_μm_eV": 4.54, "direct_absorption_at_589_nm_per_μm": 0, "efficiency_of_an_ideal_solar_cell_0.5_μm_thick_by_direct_absorption_percent": 0.1}, "ground_state": {"method": "r²SCAN+rVV10", "program": "dft", "energy_above_hull_meV_per_atom": 0, "magnetic_order": "none"}, "notes_on_the_results": {"notes": ["Every transition is moved up by 0.68 eV, which makes the least direct gap 3.55 eV, as in HSE06. The band gap in HSE06 is 3.47 eV, and without phonons nothing is absorbed between the two.", "The transition across r²SCAN+rVV10's least direct gap, at the zone-boundary point k = (0, 0, 0.5), is forbidden or nearly so: its Kane energy 2|p|²/m is under 0.01 eV. The first transition at that point whose mean Kane energy is 1 eV or more lies 1.50 eV higher.", "Direct absorption that is under 1 per μm, but can still matter in a thick piece, begins at the least direct gap of 3.55 eV.", "Some polarisation reaches 1 per μm at 3.78 eV, and at 4.54 eV all of them do, a spread of 0.76 eV. By axis, it is first reached at 3.78 eV along a, 4.54 eV along b and 4.24 eV along c. In between, the strongest absorption falls back to 0.92 per μm, at 4.16 eV.", "Up to 11 eV, the mean ε₂, smoothed by 0.1 eV, has peaks of 4.9 at 5.1 eV, 4.9 at 7.0 eV, 4.5 at 8.8 eV and 4.9 at 9.7 eV."]}, "run_times": {"this_property": ["HSE06 single point with band energies (14 atoms, 36 k-points, bands at 6 k-points): 22 s on 16 vCPUs (Intel Xeon).", "r²SCAN+rVV10 single point with independent-particle optics (14 atoms, 54 k-points, 111 bands, k·p interpolation between the k-points): 59 s on 4 vCPUs (Intel Xeon).", "r²SCAN+rVV10 single point with independent-particle optics (14 atoms, 54 k-points, 1 k-point for the optics, 29 empty bands): 27 s on 4 vCPUs (Intel Xeon).", "Together these used 12 vCPU-minutes."]}}